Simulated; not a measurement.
{"material": "amorphous Si₆₃Al₃₇ oxynitride with 30% N", "family": "silicate glasses and oxynitrides", "design": {"base": "Si", "second": "Al", "second_percent": 37, "third": null, "third_percent": 0, "fourth": null, "fourth_percent": 0, "nitrogen": 30}, "nominal_atomic_percent": {"Al": 14.35, "N": 18.36, "O": 42.85, "Si": 24.44}, "method": "One cell of this glass, which learned potentials quenched from the melt and DFT then relaxed. One cell's values scatter about the glass's. Springs kept the hot anions from pairing. So fast a quench leaves more disorder than a real glass has, and the composition may really crystallise or unmix. VASP then calculated the cells in r²SCAN+rVV10 at one k-point, without spin. A cell counts as relaxed if no force is over 0.15 eV/Å. A learned potential proposes how the ions follow a strain or a field, and directions in which it slides are pinned. That can leave one cell's modulus a fifth too high. The moduli are Voigt's averages, an upper bound. Neighbours are counted within 1.32 times the cation's usual distance to its three nearest anions, and their means are over the cations. The mean bond length averages each kind of bond's median. The formation energy is from the elements' crystals and molecules, whose runs had their own cutoff and k-meshes, with no correction. The electrons' responses are plain r²SCAN's. The spectrum is of independent electrons on a finer mesh, with the empty bands raised by HSE06's shift. Tauc's line is fitted where α is 30,000 to 200,000 per cm, and no gap is given where it ends well below the cells' lowest transitions. The index is at 633 nm, from ε∞ in a finite field, with that spectrum's dispersion.", "check_against_measurements": {"summary": "Against measurements on dense films and bulk glasses of oxides and oxynitrides, this method's mean error, and its root-mean-square error in a change, were: density 1% low and 5% (45 cases); Young's modulus 18% low and 21% (29 cases); index 1% high and 3% (34 cases); dielectric constant κ 3% low and 37% (76 cases); Tauc gap 13% low and 23% (31 cases, and 1 with no value). Over amorphous materials of all sorts, they were 1% high and 2% for 50 bond lengths, and 1% high and 13% for 53 coordination numbers. No formation energy or thermal conductivity was compared.", "properties": {"density": {"bar": "met", "least_change_taken_as_resolved": "12%"}, "Young's modulus": {"bar": "missed, with an error in a change of 21% (23% among films), against a bar of 11% and 64% for predicting no change", "least_change_taken_as_resolved": "26%"}, "refractive index": {"bar": "missed, with an error in a change of 4.1% among films, against a bar of 3.5% and 19% for predicting no change", "least_change_taken_as_resolved": "7%"}, "dielectric constant κ": {"bar": "missed, with an error in a change of 37% (45% among films), against a bar of 15% and 90% for predicting no change", "least_change_taken_as_resolved": "45%"}, "Tauc gap": {"bar": "missed, with an error in a change of 23%, against a bar of 9% and 39% for predicting no change", "least_change_taken_as_resolved": "26%"}, "mean bond length": {"bar": "missed, with an error in a change of 2.7% among films, against a bar of 2% and 22% for predicting no change", "least_change_taken_as_resolved": "4%"}, "mean coordination number": {"bar": "missed, with an error in a change of 13% (15% among films), against a bar of 10% and 69% for predicting no change", "least_change_taken_as_resolved": "17%"}}}, "atoms_in_the_cell": {"Al": 14, "N": 18, "O": 42, "Si": 24}, "density_g_per_cm3": 2.856, "youngs_modulus_gpa": 133.493, "mean_coordination": 4.053, "mean_bond_length_angstrom": 1.718, "formation_energy_ev_per_atom": -2.388, "bulk_modulus_gpa": 91.468, "shear_modulus_gpa": 53.11, "failures": [], "structure_from_the_learned_potential": {"cubic_cell_side_angstrom": 10.483, "positions_angstrom": {"Al": [[1.492, 4.127, 3.479], [3.403, 10.243, 1.073], [7.92, 3.114, 6.95], [9.776, 6.409, 0.489], [3.59, 7.747, 1.862], [7.64, 8.636, 6.049], [4.409, 7.679, 7.115], [8.391, 0.803, 9.58], [4.6, 3.213, 5.97], [6.05, 10.116, 8.353], [0.335, 2.132, 0.656], [9.79, 7.879, 3.577], [6.021, 6.321, 9.221], [4.282, 2.69, 2.966]], "N": [[0.057, 3.625, 4.565], [7.058, 8.053, 1.554], [0.267, 7.851, 10.393], [9.153, 4.409, 7.049], [2.268, 8.962, 1.689], [7.886, 7.904, 4.155], [9.427, 9.528, 5.769], [4.37, 3.68, 1.468], [5.315, 3.338, 4.306], [5.757, 7.738, 5.713], [6.931, 10.338, 10.031], [6.295, 5.827, 3.162], [7.263, 10.122, 7.032], [8.053, 3.556, 3.397], [10.067, 9.291, 2.402], [8.598, 1.888, 5.749], [2.058, 0.315, 7.459], [6.014, 5.679, 0.396]], "O": [[1.802, 6.18, 8.713], [9.672, 0.699, 8.055], [3.736, 0.885, 2.507], [7.649, 2.239, 8.633], [3.667, 1.793, 5.925], [6.081, 3.187, 7.001], [4.768, 9.02, 0.927], [5.154, 1.156, 8.325], [1.681, 4.267, 1.699], [1.041, 5.277, 6.456], [3.302, 6.249, 1.103], [4.424, 6.373, 8.417], [0.526, 8.142, 7.622], [3.283, 0.409, 9.969], [7.725, 10.446, 2.536], [3.776, 9.649, 5.494], [2.576, 5.211, 4.331], [7.05, 5.648, 8.051], [9.678, 1.443, 3.208], [3.023, 7.09, 6.262], [8.733, 7.234, 6.874], [9.403, 0.892, 0.614], [0.204, 7.377, 4.98], [4.454, 9.285, 7.955], [1.814, 0.458, 4.533], [9.778, 3.474, 1.101], [2.583, 2.708, 3.568], [8.404, 5.59, 1.489], [3.053, 4.347, 9.779], [0.886, 1.956, 9.522], [1.312, 1.23, 1.794], [5.47, 3.562, 9.474], [5.809, 9.588, 3.745], [6.271, 8.028, 9.361], [4.062, 7.724, 3.531], [9.296, 5.949, 9.338], [0.068, 6.912, 2.18], [2.478, 8.608, 9.161], [3.418, 4.579, 6.934], [7.096, 3.279, 0.984], [0.774, 2.643, 6.978], [7.027, 5.238, 5.358]], "Si": [[9.284, 0.247, 2.189], [7.136, 9.019, 2.994], [1.194, 7.666, 9.007], [8.738, 0.358, 6.558], [3.072, 10.018, 8.652], [10.14, 8.11, 6.301], [3.138, 5.313, 8.508], [3.058, 4.673, 0.941], [2.807, 0.46, 5.864], [2.471, 5.661, 5.839], [9.215, 2.572, 4.278], [2.186, 1.178, 3.13], [0.72, 8.411, 1.462], [6.631, 4.313, 4.005], [6.851, 6.356, 1.661], [0.79, 1.42, 8.024], [6.689, 6.67, 4.624], [6.312, 8.942, 0.239], [8.397, 3.883, 1.756], [5.997, 2.45, 8.488], [0.106, 3.973, 6.251], [8.633, 5.802, 7.872], [5.711, 4.016, 0.526], [4.722, 8.715, 4.574]]}}, "structure_relaxed_by_dft": {"cubic_cell_side_angstrom": 10.473, "positions_angstrom": {"Al": [[1.488, 4.119, 3.468], [3.4, 10.22, 1.08], [7.906, 3.123, 6.949], [9.772, 6.399, 0.488], [3.589, 7.724, 1.861], [7.646, 8.63, 6.042], [4.407, 7.673, 7.113], [8.391, 0.809, 9.571], [4.592, 3.212, 5.96], [6.046, 10.108, 8.343], [0.349, 2.138, 0.66], [9.779, 7.852, 3.569], [6.014, 6.318, 9.209], [4.282, 2.666, 2.959]], "N": [[0.059, 3.628, 4.557], [7.066, 8.055, 1.553], [0.254, 7.861, 10.38], [9.152, 4.408, 7.045], [2.267, 8.943, 1.703], [7.876, 7.9, 4.159], [9.428, 9.525, 5.775], [4.353, 3.665, 1.461], [5.308, 3.325, 4.297], [5.753, 7.733, 5.713], [6.918, 10.343, 10.023], [6.302, 5.824, 3.158], [7.26, 10.113, 7.024], [8.049, 3.565, 3.393], [10.054, 9.275, 2.409], [8.586, 1.9, 5.744], [2.058, 0.313, 7.457], [5.988, 5.684, 0.399]], "O": [[1.8, 6.178, 8.717], [9.66, 0.708, 8.054], [3.739, 0.871, 2.514], [7.639, 2.237, 8.624], [3.654, 1.797, 5.918], [6.071, 3.185, 6.99], [4.764, 8.996, 0.93], [5.138, 1.156, 8.317], [1.657, 4.23, 1.681], [1.047, 5.272, 6.454], [3.266, 6.23, 1.099], [4.417, 6.367, 8.41], [0.543, 8.135, 7.613], [3.289, 0.412, 9.971], [7.721, 10.448, 2.541], [3.768, 9.641, 5.488], [2.573, 5.208, 4.312], [7.047, 5.644, 8.044], [9.672, 1.448, 3.204], [3.026, 7.083, 6.256], [8.732, 7.23, 6.87], [9.404, 0.886, 0.612], [0.204, 7.361, 4.974], [4.454, 9.282, 7.941], [1.798, 0.454, 4.535], [9.757, 3.463, 1.088], [2.579, 2.702, 3.56], [8.388, 5.586, 1.474], [3.047, 4.326, 9.758], [0.896, 1.96, 9.515], [1.312, 1.215, 1.789], [5.465, 3.578, 9.453], [5.806, 9.585, 3.746], [6.27, 8.027, 9.349], [4.08, 7.708, 3.525], [9.296, 5.934, 9.334], [0.063, 6.892, 2.171], [2.491, 8.6, 9.159], [3.418, 4.575, 6.918], [7.076, 3.282, 0.985], [0.777, 2.634, 6.961], [7.002, 5.229, 5.364]], "Si": [[9.282, 0.248, 2.187], [7.135, 9.018, 2.997], [1.198, 7.668, 9.007], [8.729, 0.368, 6.548], [3.079, 10.013, 8.648], [10.144, 8.108, 6.295], [3.13, 5.307, 8.496], [3.04, 4.649, 0.932], [2.798, 0.461, 5.863], [2.469, 5.657, 5.823], [9.204, 2.578, 4.272], [2.182, 1.168, 3.13], [0.718, 8.404, 1.462], [6.618, 4.305, 3.999], [6.842, 6.36, 1.653], [0.795, 1.42, 8.019], [6.678, 6.663, 4.622], [6.311, 8.942, 0.24], [8.383, 3.882, 1.75], [5.983, 2.451, 8.479], [0.109, 3.969, 6.243], [8.634, 5.797, 7.865], [5.692, 4.02, 0.523], [4.721, 8.708, 4.574]]}}, "run_times": ["melt and quench on the learned potential PET-MAD-S 1.6 (with VASP's single points, to correct its pressure), 6 runs (98 atoms): 5,170 to 7,918 s each on 4 vCPUs (AMD EPYC).", "r²SCAN+rVV10 relaxation in VASP, 6 runs (98 atoms): 201 to 307 s each on 16 vCPUs (AMD EPYC, Intel Xeon).", "r²SCAN response to a field in VASP, 4 runs (98 atoms): 493 to 1,416 s each on 16 vCPUs (AMD EPYC).", "r²SCAN+rVV10 force constants in VASP, 4 runs (98 atoms): 286 to 608 s each on 16 vCPUs (AMD EPYC, Intel Xeon).", "r²SCAN+rVV10 elastic constants in VASP, 6 runs (98 atoms): 432 to 780 s each on 16 vCPUs (AMD EPYC, Intel Xeon).", "HSE06 levels in VASP, 4 runs (98 atoms): 81 to 147 s each on 16 vCPUs (AMD EPYC, Intel Xeon).", "r²SCAN optical spectrum in VASP, 4 runs (98 atoms): 304 to 559 s each on 16 vCPUs (AMD EPYC, Intel Xeon)."]}